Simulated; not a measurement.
{"formula": "MoTeSe", "space_group": "R3m", "property": "lattice thermal conductivity", "of": {"temperature_K": 300}, "method": {"name": "the phonons' Boltzmann equation with three-phonon, four-phonon and isotope scattering, and wave-like tunnelling between branches, on forces from r²SCAN+rVV10", "program": "Our DFT code, phono3py 4.13 and FourPhonon 1.3, with our own scripts for the force constants", "known_error": "In our test of r²SCAN+rVV10 near 300 K on 14 crystals of layers or chains, and none of molecules, it was typically a factor of 1.4 from the measured value, and mostly too high."}, "notes": ["Te and Se are ordered here on sites with like surroundings, over which a real sample may mix them at random. The conductivity is the ordered model's. Scattering by disorder is left out, so the disordered alloy's may be several times lower, above all where it mixes unlike masses.", "The conductivity is a mean over directions, for the perfect lattice as it is at 0 K, whether or not that survives to this temperature.", "The force constants were fitted to the forces in 128 randomly displaced supercells, with Born charges found by perturbation theory in our DFT code with r²SCAN.", "Across weak bonds the value is the least sure: in three layered crystals, other random supercells moved it by 11 to 24%, and the ratio of the best direction to the worst by up to 37%.", "The strongest bonds set the cubic forces' share, which says little of a loosely held atom.", "The carriers' medians are weighted by the heat that each mode carries, and that of the free path needn't be the product of the other two. These medians follow whichever modes still carry the heat, so more scattering can raise them.", "The carriers' speed along a direction is only its part that way, and the figures that name no direction are of the mean.", "Branches are counted from the lowest at each wavevector.", "The phonons' mesh has 4,761 wavevectors, and a listed mode's share of the heat is that of all its equivalent wavevectors together. The modes nearest Γ also stand for the longer waves that the mesh misses, so their shares, and those of the lowest frequencies, depend on the mesh.", "The grains' walls are taken to scatter every phonon. The values by axis within one grain include tunnelling.", "Wavevectors q are in the reciprocal axes of the conventional cell.", "The values leave out spin–orbit coupling.", "The remaining notes are on the crystal's structure and ground state.", "Without spin–orbit coupling, a narrow gap in r²SCAN+rVV10 of a compound of Sb, Te, Hg or Tl can be too wide as well as too narrow."], "caution": "Some of these results are doubtful; see the notes after them.", "structure": {"cell": {"a": 3.426, "c": 20.349}, "sites": [["Mo", "3a", 0, 0, 0], ["Te", "3a", 0, 0, 0.4245], ["Se", "3a", 0, 0, 0.2547]], "relaxed_in": "r²SCAN+rVV10", "starting_structure": "a calculated one from the Open Quantum Materials Database"}, "values": {"conductivity_W_per_m_K": 22, "conductivity_by_axis_W_per_m_K": {"a": 32, "b": 32, "c": 2.3}, "isotopically_pure_conductivity_W_per_m_K": 24, "conductivity_in_100_nm_grains_W_per_m_K": 10, "conductivity_by_axis_within_one_100_nm_grain_W_per_m_K": {"a": 15, "b": 15, "c": 0.89}, "frequency_below_which_heat_is_carried_in_100_nm_grains_cm-1": {"50%": 73, "90%": 120}, "percent_of_heat_by_the_lowest_three_branches_in_100_nm_grains": 93, "lattice_thermal_diffusivity_mm2_per_s": 13, "isochoric_heat_capacity_MJ_per_m3_K": 1.68, "heat_carriers": {"median_free_path_nm": 110, "median_speed_km_per_s": 2.5, "median_lifetime_ps": 32, "percent_of_heat_capacity_that_carries_half_the_heat": 3.1}, "heat_carriers_along_the_best_direction": {"median_speed_km_per_s": 2.2, "median_lifetime_ps": 30, "percent_of_heat_capacity_that_carries_half_the_heat": 2.0}, "heat_carriers_along_the_worst_direction": {"median_speed_km_per_s": 1.1, "median_lifetime_ps": 110, "percent_of_heat_capacity_that_carries_half_the_heat": 0.17}, "frequency_below_which_heat_is_carried_cm-1": {"50%": 58, "90%": 106}, "percent_of_heat_by_frequency_cm-1": {"0 to 20": 5, "20 to 40": 25, "40 to 60": 25, "60 to 80": 18, "80 to 100": 14, "100 to 120": 7, "120 to 140": 2, "over 140": 4}, "percent_of_heat_by_branch": {"1": 27, "2": 32, "3": 38, "4": 1, "5": 1, "6": 0, "7 to 9": 1}, "modes_that_carry_the_most_heat": [{"branch": 3, "at": "q = (1/23, 0, 0)", "equivalent_wavevectors": 6, "frequency_cm-1": 23, "speed_km_per_s": 4.6, "lifetime_ps": 220, "percent_of_heat": 3.1}, {"branch": 3, "at": "q = (0, 1/23, 1/3)", "equivalent_wavevectors": 6, "frequency_cm-1": 24, "speed_km_per_s": 4.2, "lifetime_ps": 220, "percent_of_heat": 2.5}, {"branch": 3, "at": "q = (1/23, 1/23, 1/3)", "equivalent_wavevectors": 12, "frequency_cm-1": 40, "speed_km_per_s": 4.2, "lifetime_ps": 120, "percent_of_heat": 2.3}, {"branch": 3, "at": "q = (1/23, 0, 1/3)", "equivalent_wavevectors": 6, "frequency_cm-1": 25, "speed_km_per_s": 4.2, "lifetime_ps": 130, "percent_of_heat": 1.5}, {"branch": 3, "at": "q = (1/23, 1/23, 0)", "equivalent_wavevectors": 6, "frequency_cm-1": 39, "speed_km_per_s": 4.4, "lifetime_ps": 140, "percent_of_heat": 1.5}, {"branch": 2, "at": "q = (1/23, 0, 0)", "equivalent_wavevectors": 6, "frequency_cm-1": 14, "speed_km_per_s": 2.8, "lifetime_ps": 240, "percent_of_heat": 1.2}, {"branch": 3, "at": "q = (1/23, 1/23, 2/3)", "equivalent_wavevectors": 12, "frequency_cm-1": 42, "speed_km_per_s": 3.9, "lifetime_ps": 78, "percent_of_heat": 1.1}, {"branch": 2, "at": "q = (1/23, 1/23, 1/3)", "equivalent_wavevectors": 12, "frequency_cm-1": 25, "speed_km_per_s": 2.7, "lifetime_ps": 100, "percent_of_heat": 0.8}], "heat_capacity_weighted_anharmonic_linewidth_percent_of_frequency": 0.37, "cubic_forces_at_classical_thermal_displacements_percent_of_harmonic": 13, "four_phonon_percent_of_heat_carrying_phonons_scattering": 2, "tunnelling_percent_of_conductivity": 0}, "ground_state": {"method": "r²SCAN+rVV10", "program": "our DFT code", "energy_above_hull_meV_per_atom": 25, "magnetic_order": "none"}, "repeats": [{"of": "the phonons' Boltzmann equation", "report": ["Lattice thermal conductivity at 300 K: 22.4 W/(m K), as a mean over directions. phono3py solved the phonons' Boltzmann equation with three-phonon and isotope scattering, and FourPhonon's rates of four-phonon scattering. The force constants were fitted to the forces of VASP's r²SCAN+rVV10 in 128 randomly displaced supercells, with Born charges found by perturbation theory in our DFT code with r²SCAN. VASP repeated the displaced supercells, on our DFT code's structure, and its restoring forces differ by 0.3%. The whole fit was made again, to its forces alone.", "It is 32.4 in the plane of a and b, and 2.39 along c. Across weak bonds the value is the least sure: in three layered crystals, other random supercells moved it by 11 to 24%, and the ratio of the best direction to the worst by up to 37%.", "The heat capacity is 1.68 MJ/(m³ K). In displacements as large as classical thermal motion's, the cubic forces are 13% of the harmonic ones. The strongest bonds set that figure, which says little of a loosely held atom. Over all the modes, most of which carry little heat, the phonons' widths are on average 0.4% of their frequencies. Four-phonon collisions make 2% of the scattering of those that carry the heat.", "Half of the heat is carried by phonons below 58 cm⁻¹, and nine tenths below 106, in a spectrum that reaches 322 and whose widest gap runs from 206 to 248. Half is carried by free paths of over 100 nm, in modes that hold 3.1% of the heat capacity. Half is carried by phonons that are faster than 2.5 km/s, and half by those that live longer than 31 ps. These medians follow whichever modes still carry the heat, so more scattering can raise them. Those figures are of the mean over directions. In the worst one, half of the heat is carried by modes that hold 0.15% of the heat capacity, and the carriers' velocities have a median component that way of 1.1 km/s, and their lifetimes a median of 110 ps. In the best, those are 2.0%, 2.2 km/s and 30 ps.", "It would be 3% higher without four-phonon scattering, 7% higher with one isotope of each element, and 17% lower by relaxation times, which treat every collision as resisting the flow. Tunnelling between modes gives under 0.5% of it. Our own correction for the longest sound waves, which phono3py's mesh samples poorly, gives 5% of it. In grains of 100 nm, whose walls scatter every phonon, it is 10.4 W/(m K), or 46% as much.", "Any Born charges are our DFT code's, and the same programs solved the Boltzmann equation for both."], "run_times": {"this_calculation": ["phono3py and FourPhonon, phonon Boltzmann transport with three-phonon scattering and randomly sampled four-phonon processes, after a fit of force constants to given forces (3 atoms, 4,761 three-phonon q-points): 3.9 min on 16 vCPUs (AMD EPYC)."]}}], "notes_on_the_results": {"notes": ["The conductivity would be 3% higher without four-phonon scattering, and 17% lower in the relaxation-time approximation.", "Our own correction for the longest sound waves, which phono3py's mesh samples poorly, gives 5% of the conductivity.", "By the fitted force constants, the lowest optical mode at Γ is 139 cm⁻¹, moving the atoms mostly perpendicular to c, with 50% of its kinetic energy on Te and 45% on Se; and the lowest mode of the waves that double the cell, at q = (0, 0, 3/2), is 23 cm⁻¹, moving the atoms mostly perpendicular to c, with 43% of its kinetic energy on Te, 32% on Mo and 26% on Se. Under 40 cm⁻¹ the fit can be off by tens of cm⁻¹, and can hide a weak instability. A mode can be low because its atoms are heavy, so these shares needn't show which atom is held most loosely.", "A separate calculation of its harmonic spectrum, by frozen waves, found no imaginary mode at its own wavevectors."]}, "run_times": {"this_property": ["Our DFT code, r²SCAN+rVV10 single point, 56 runs: from 9 s (24 atoms, 18 k-points) to 20 s (30 atoms, 3×3×3 k-mesh) on 16 vCPUs (AMD EPYC), summing to 11 min.", "Our DFT code, r²SCAN+rVV10 single point, 76 runs: from 15 s (18 atoms, 12 k-points) to 30 s (30 atoms, 2×2×2 k-mesh) on 4 vCPUs (AMD EPYC), summing to 28 min.", "Our DFT code, r²SCAN DFPT permittivity and Born charges with their ground state (3 atoms, 432 k-points, further k-points of its own for the field's response): 22 s on 4 vCPUs (AMD EPYC).", "phono3py and FourPhonon, phonon Boltzmann transport with three-phonon scattering and randomly sampled four-phonon processes, after a fit of force constants to given forces (3 atoms, 4,761 three-phonon q-points): 2.7 min on 16 vCPUs (AMD EPYC)."]}}